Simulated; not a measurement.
{"step": "SiI3N(CH3)2* → SiI2N(CH3)2* + I*", "face": "ZrSi₂(021)", "about": "Part of a network of reactions for the thermal atomic layer deposition of ZrSi2 on itself. The slab was cut from the crystal at rev-vdW-DF2's lattice (a = 3.698, b = 14.789, c = 3.674 Å), and is 8.9 Å thick, with its lowest 56% of atoms held and Si outermost. In rev-vdW-DF2 it had the lowest surface energy, by only 2.8%, of 36 endings of 9 low-index faces that aren't polar, each in its smallest cell, at chemical potentials midway between those of the film's equilibria with its two neighbouring solids. In rev-vdW-DF2's tests of this slab with Cl, CO and an adatom, a finer k-mesh than the energies' moved an energy of adsorption by up to 0.02 eV (1.3%), a wider cell (where the site was the same) by 0.03 eV (2.3%), and more held layers by 0.10 eV (7.1%), where the percentages are of those energies' mean size. By rev-vdW-DF2's static energies this ending would take up more Si even at the film's Si-poor limit, so a lone fragment here binds to a face that would probably be partly covered.", "method": "Plane-wave PAW DFT in our DFT code. rev-vdW-DF2 made the structures and vibrations, from starts that learned potentials proposed, and r²SCAN+rVV10, optB88-vdW and RPBE are single points on those structures. optB88-vdW is close kin to rev-vdW-DF2, so their agreement shows little, and RPBE has no dispersion, so it binds large fragments too weakly. A star marks what is adsorbed. Each fragment is alone in its cell on a clean face, where a film that grows is crowded and rough. Energies are electronic, with no zero-point energy unless they say so. The slab is Zr18Si36, with its lowest 30 atoms held, in a cell of 0.92 nm² by 27.5 Å, with a dipole correction. Its k-mesh is 2×2 shifted for structures and 3×3 for energies, which are extrapolated from a Gaussian smearing of 0.2 eV. Each energy had a search for lower electronic states. rev-vdW-DF2's also tested for a magnet, and the other methods have spin only where it found one. Wavenumbers are with the slab held still, so by the reduced mass the stretch of a bond to one of its atoms is too low, by up to about half where that atom is much the lighter. Reactants and products are each at their lowest found, and apart, from runs that aren't among those timed here. For a metal complex that any cycle doses, a whole silane, H2, O2, O3 and N2O, that is only among the forms in which it lands from the gas. Free molecules and solids were relaxed in rev-vdW-DF2 too, in cells and meshes of their own, and each method has one cutoff for them and the slab. Atoms count as bonded within 1.22 times the sum of their covalent radii plus 0.1 Å, and hollows of different stacking aren't told apart.", "search": "The learned potential PET-MAD began 18 scans and 40 guesses with the bonds half made, and refined the lowest, which it also tried at 24 other places. Another learned potential climbed from 32 copies of the lowest tops. DFT tried 4 of the lowest paths, and a lower one may exist. Moves between sites and conformers are taken to be faster than the step. One calculator jumped between all these structures, which is the likely cause of any warning on its trajectory's energy.", "known_errors": ["Against 15 barriers of small molecules on Ru, Rh, Ir and NiAl, derived from measurements (three are those of functionals that match molecular beams, one of them RPBE), the mean absolute error was 0.41 eV (46% of the mean size) in rev-vdW-DF2, 0.50 (55%) in r²SCAN+rVV10, 0.35 (39%) in optB88-vdW and 0.16 (18%) in RPBE. On average rev-vdW-DF2 put the 7 from the gas 0.56 eV (77%) too low, the 5 splittings on the surface 0.29 eV (31%) too low and the 3 recombinations 0.28 eV (22%) too high. In rev-vdW-DF2, 29 differences between them of over 0.2 eV (0.87 on average) were 58% off, and 86% had the right sign. So rev-vdW-DF2 missed our pass mark (0.2 eV and 25%, with differences under 50% off and 85% right in sign). RPBE met it. Trends between faces are barely tested. No measured case had a halogen, a precursor or a large ligand, or was on Mo or a silicide.", "A random 162 steps were searched again on PET-MAD alone, about three times as hard and from another seed. In rev-vdW-DF2 its top was over 0.1 eV lower (about 14% of a typical barrier) in 24, and that much higher in 11. Only 10 of the lower ones were converged saddles that lead to the products, and those were at most 0.5 eV lower.", "As a test of the program alone, VASP made r²SCAN+rVV10 single points on the same structures for 1099 steps of smaller fragments without spin. Its barriers differed from our DFT code's by a mean 0.004 eV (0.6% of their mean size), and by at most 0.03."], "outcome": "The top is a saddle that was converged on DFT's forces, with a negative curvature along its mode. DFT relaxations from its two sides gave the structures before and after it. Those could stop at 0.05 eV/Å, so either may be a shelf and no true minimum.", "top_above_the_reactants_eV": {"rev-vdW-DF2": 0.02, "r²SCAN+rVV10": 0.11, "optB88-vdW": 0.0, "RPBE": 0.04, "range": "0.11 eV, of values near zero (0.11 eV without RPBE)"}, "top_above_the_free_molecule_eV": {"rev-vdW-DF2": -1.05, "r²SCAN+rVV10": -0.88, "optB88-vdW": -1.14, "RPBE": 0.55, "range": "1.69 eV, 187% of their mean size (0.26 eV without RPBE)", "signs": "differ, but only by RPBE's"}, "reaction_energy_eV": {"rev-vdW-DF2": -1.77, "r²SCAN+rVV10": -1.87, "optB88-vdW": -1.62, "RPBE": -1.3, "range": "0.57 eV, 35% of their mean size (0.25 eV without RPBE)", "signs": "agree"}, "rates": {"about": "By transition-state theory, at kT/h over the highest in free energy of the top and the two sides, with no tunnelling, diffusion or count of equivalent paths. Where two fragments meet, a constant is per site, and is to be multiplied by both coverages. The adsorbate's atoms vibrate harmonically on a rigid slab, with imaginary modes and those under 50 cm⁻¹ raised to that, which understates the entropy of what is loosely bound.", "°C": [200, 300, 400], "forward": {"rev-vdW-DF2_zero_point_change_to_the_top_eV": -0.01, "rev-vdW-DF2_prefactor_over_the_top_at_300_°C_per_s": "1.7e+12", "log10_rate_constant_per_s": {"rev-vdW-DF2": [12.1, 12.1, 12.2], "r²SCAN+rVV10": [11.2, 11.4, 11.5], "optB88-vdW": [12.3, 12.3, 12.3], "RPBE": [11.9, 12.0, 12.0], "range": [1.1, 0.9, 0.8], "range_without_RPBE": [1.1, 0.9, 0.8]}}, "backward": {"rev-vdW-DF2_zero_point_change_to_the_top_eV": -0.01, "rev-vdW-DF2_prefactor_over_the_top_at_300_°C_per_s": "1.3e+13", "log10_rate_constant_per_s": {"rev-vdW-DF2": [-5.8, -2.5, -0.1], "r²SCAN+rVV10": [-7.8, -4.2, -1.6], "optB88-vdW": [-4.0, -1.0, 1.1], "RPBE": [-0.9, 1.5, 3.3], "range": [6.9, 5.7, 4.9], "range_without_RPBE": [3.8, 3.2, 2.7]}}, "from_the_gas": {"about": "Of an ideal gas that is trapped at every collision, and then either leaves or takes this step, on 15 sites a nm².", "collisions_per_site_and_s_at_10_Pa": [3800.0, 3400.0, 3200.0], "log10_chance_per_collision": {"rev-vdW-DF2": [0.0, 0.0, 0.0], "r²SCAN+rVV10": [0.0, 0.0, -0.2], "optB88-vdW": [0.0, 0.0, 0.0], "RPBE": [-12.4, -11.2, -10.4], "range": [12.4, 11.2, 10.4], "range_without_RPBE": [0.0, 0.0, 0.2]}}}, "in_rev-vdW-DF2": {"apart": {"SiI3N(CH3)2*": "I to 1 Zr (×2)", "SiI2N(CH3)2*": "N to 1 Si; Si to 1 Si and 1 Zr; I to 1 Si and 1 Zr", "I*": "I to 1 Si and 1 Zr"}, "along_the_path": {"before": {"eV_against_the_top_on_the_structures_mesh": -0.02, "parting_Si10–I13_Å": 2.57, "bonded": "I to 1 Zr (×2)"}, "top": {"eV_against_the_top_on_the_structures_mesh": 0.0, "parting_Si10–I13_Å": 2.69, "bonded": "I to 1 Zr (×2)"}, "after": {"eV_against_the_top_on_the_structures_mesh": -0.54, "parting_Si10–I13_Å": 3.66, "bonded": "N to 1 Si; I to 1 Zr; I to 1 Si and 1 Zr"}}, "at_the_top": {"bonds_to_the_slab_Å": {"I12–Zr(s)": [3.32], "I13–Zr(s)": [3.02]}, "own_bonds_Å": {"C1–N5": 1.47, "N5–C6": 1.47, "N5–Si10": 1.76, "Si10–I11": 2.51, "Si10–I12": 2.59, "Si10–I13": 2.69}, "bader_charge_e": -0.25, "bader_charges_e": {"C1": 0.3, "N5": -1.42, "C6": 0.3, "Si10": 1.51, "I11": -0.43, "I12": -0.34, "I13": -0.29}, "work_function_eV": {"clean": 4.95, "with_it": 4.5}, "d_band_centre_of_the_bonded_atoms_when_clean_eV": 1.3, "largest_move_of_a_slab_atom_Å": 0.15, "wavenumbers_cm-1": "25i 19 21 34 38 47 62 73 95 107 116 122 141 185 198 230 304 367 374 388 622 924 1028 1066 1111 1114 1225 1384 1409 1418 1431 1433 1449 2895 2899 2948 2951 3024 3029", "structure_Å": "C1 0.00 0.00 2.95; H2 0.19 0.23 4.01; H3 0.43 0.81 2.33; H4 0.51 -0.93 2.69; N5 -1.44 -0.10 2.68; C6 -2.11 1.19 2.93; H7 -1.62 1.97 2.32; H8 -2.02 1.48 4.00; H9 -3.17 1.15 2.65; Si10 -2.24 -1.61 3.07; I11 -2.43 -1.85 5.56; I12 -4.63 -1.30 2.13; I13 -0.70 -3.49 1.94; Zr(s) -4.18 -1.17 -1.15; Zr(s) -1.28 -3.10 -1.00"}}, "notes": ["SiI3N(CH3)2* is taken as it lands from the gas, with no full bond from its Si to the slab. A form with one may be much lower, and may be the one in which it lands on another face.", "In RPBE the reactant lies above the free molecule at this structure, so that method's rates here mean little."], "run_times": ["a search for a fragment's poses with the learned potential PET-MAD (67 atoms): 818 s on 16 vCPUs (Intel Xeon).", "a search for a step's saddles with the learned potential PET-MAD (67 atoms): 1,286 s on 16 vCPUs (Intel Xeon).", "rev-vdW-DF2 search for a saddle and its ends in our DFT code, with the learned potential PET-MAD choosing the steps, 2 runs (67 atoms): 238 to 367 s each on 16 vCPUs (AMD EPYC).", "rev-vdW-DF2 relaxation of a slab in our DFT code (54 atoms): 18 s on 16 vCPUs (AMD EPYC).", "rev-vdW-DF2 single point on a slab in our DFT code, with a search for lower electronic states, 3 runs (54 to 67 atoms): 10 to 330 s each on 16 vCPUs (AMD EPYC, Intel Xeon).", "r²SCAN+rVV10 single point on a slab in our DFT code, with a search for lower electronic states, 2 runs (54 to 67 atoms): 66 to 227 s each on 16 vCPUs (AMD EPYC, Intel Xeon).", "optB88-vdW single point on a slab in our DFT code, with a search for lower electronic states, 2 runs (54 to 67 atoms): 75 to 105 s each on 16 vCPUs (Intel Xeon).", "RPBE single point on a slab in our DFT code, with a search for lower electronic states, 2 runs (54 to 67 atoms): 42 to 45 s each on 16 vCPUs (Intel Xeon).", "searches for saddles and their ends with a learned potential, and not DFT (67 atoms): 7 s on one shared H100.", "rev-vdW-DF2 force constants of an adsorbate by finite differences in our DFT code, 3 runs (67 atoms): 140 to 367 s each on 16 vCPUs (AMD EPYC, Intel Xeon)."]}